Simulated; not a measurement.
{"material": "amorphous Al₀.₅Hf₀.₅O₁.₅N₀.₁₇ on GaP", "family": "amorphous insulators on silicon, germanium and other cubic channels", "design": {"channel": "GaP", "host": "Hf", "guest": "Al", "share": 0.5, "nitrogen": 0.1}, "what": "one periodic stack of amorphous Al₀.₅Hf₀.₅O₁.₅N₀.₁₇ and GaP(001), with two interfaces", "formula": "Al24Ga48Hf24N10O81P40", "method": "A stack is periodic, with two abrupt interfaces on GaP(001), and has no native oxide, interlayer, hydrogen or fixed charge. Both of the channel's faces end in Ga. The insulator has just enough extra anions to take the electrons of the faces' cut bonds. The insulator was melted and quenched between the faces by the learned potential PET-MAD, with every mass set to 25 u, under restraints that keep the channel whole, its back bonds free of anions, the anions apart and the film unpolarised. Then r²SCAN relaxed it for up to about eight steps at one k-point, with the channel's inner planes held, and lined up the two sides by the potentials at their atoms. The insulator's edges are medians over 6 cells of the glass alone, which PET-MAD quenched and r²SCAN relaxed. They are from PBE0 with 1/ε∞ of exact exchange, in one snapshot of PET-MAD's zero-point and 300 K vibrations. The channel's edges are HSE06's at r²SCAN's lattice, with the valence edge raised as spin–orbit coupling raises r²SCAN's. The code is our DFT code, but for the channel's lattice and spin–orbit shift and the glass's ε∞, which are VASP's.", "check_against_measurements": {"summary": "This method failed its check, against internal photoemission from one group on 12 channels and photoemission from seven groups on silicon. Between channels, a change in the insulator's conduction edge over the channel's valence edge was 0.68 eV off (root mean square), where 0.5 was allowed and predicting no change gives 0.70. A change of insulator was 0.69 eV off for electrons, against 0.64, and 0.87 for holes, against 0.92. Without silica, both were about twice as far off as predicting no change. Against internal photoemission, the conduction edges of insulators other than silica lay 0.5 eV too low on silicon, on average, and 0.5 eV too high on germanium. Barriers for holes were 0.7 eV too high on average, and Al₂O₃'s and HfO₂'s on silicon 0.9 to 2.3 eV too high. Nine of the alloy channels weren't compared, SiGe among them. The channel's gap, which the barrier for electrons subtracts, is unchecked, as are the density, the permittivity and the bonds.", "properties": {}}, "caveats": ["The potential feels no long-range field, and it sets where the ions near the interface end up, and so the interface's dipole. Melting eight pairs again in r²SCAN moved their mean barriers by up to 0.7 eV, and the standard errors leave that out.", "A stack has a gap if r²SCAN gives it over 0.3 eV at its one k-point. The others are averaged in, and the mean is unsound if they are the majority.", "By our own rule, a cell is partly crystallised if its cations' strongest Bragg peak is over half a perfect crystal's. Glassy ones have 0.15 to 0.4 of it, and some lie between.", "The hybrid's gaps of these glasses can miss those of real films by about 2 eV either way. Silica's is 9.9 eV against a measured 8.9 (Afanas'ev and Stesmans, 2000)."], "against_photoemission": "This very pair wasn't compared. In the check's Al₂O₃ on GaP, the insulator's conduction edge over the channel's valence edge is 0.21 eV below one group's measured value, and the barrier for holes is 1.27 eV above what follows from that group's gap of the insulator. Nitrogen moves the valence edge, and this design may miss by another amount.", "this_stack": {"electron_barrier_ev": 1.442, "hole_barrier_ev": 2.066, "r2scan_gap_at_one_k_point_ev": 1.807}, "mean_of_all_stacks": {"electron_barrier_ev": 1.646, "hole_barrier_ev": 1.864, "percent_with_a_gap": 100.0}, "partly_crystallised": false, "strongest_bragg_peak_of_the_cations": 0.233, "mean_atom_of_the_channel_faces": {"bonds_to_insulator_anions": 1.875, "bonds_to_insulator_cations": 0.125, "bonds_along_the_face": 0.0, "share_with_under_four_bonds": 0.125}, "largest_force_left_ev_angstrom": 0.036, "quench_ps": 14.1, "structure_from_learned_potential": {"lattice_angstrom": [[10.9, 0.0, 0.0], [0.0, 10.9, 0.0], [0.0, 0.0, 30.88]], "sites_fractional": [["Ga", 0.0028, 0.9936, 0.4348], ["Ga", 0.205, 0.1999, 0.4415], ["Ga", 0.0011, 0.489, 0.4414], ["Ga", 0.2256, 0.7094, 0.4525], ["Ga", 0.5719, 0.0419, 0.4472], ["Ga", 0.7644, 0.276, 0.4386], ["Ga", 0.4936, 0.4683, 0.4544], ["Ga", 0.7842, 0.7752, 0.4411], ["P", 0.1252, 0.3618, 0.3979], ["P", 0.3834, 0.1193, 0.4066], ["P", 0.1306, 0.8561, 0.3997], ["P", 0.3829, 0.6211, 0.4075], ["P", 0.6205, 0.3825, 0.3985], ["P", 0.8847, 0.1357, 0.3945], ["P", 0.6336, 0.8799, 0.3987], ["P", 0.8849, 0.6281, 0.398], ["Ga", 0.0036, 0.2519, 0.3498], ["Ga", 0.2553, 0.9947, 0.3569], ["Ga", 0.0032, 0.75, 0.3519], ["Ga", 0.2572, 0.5008, 0.3575], ["Ga", 0.4975, 0.2497, 0.3556], ["Ga", 0.7546, 0.0052, 0.3532], ["Ga", 0.4995, 0.75, 0.3572], ["Ga", 0.7497, 0.5064, 0.3546], ["P", 0.125, 0.125, 0.3089], ["P", 0.375, 0.375, 0.3089], ["P", 0.125, 0.625, 0.3089], ["P", 0.375, 0.875, 0.3089], ["P", 0.625, 0.125, 0.3089], ["P", 0.875, 0.375, 0.3089], ["P", 0.625, 0.625, 0.3089], ["P", 0.875, 0.875, 0.3089], ["Ga", 0.0, 0.0, 0.2647], ["Ga", 0.25, 0.25, 0.2647], ["Ga", 0.0, 0.5, 0.2647], ["Ga", 0.25, 0.75, 0.2647], ["Ga", 0.5, 0.0, 0.2647], ["Ga", 0.75, 0.25, 0.2647], ["Ga", 0.5, 0.5, 0.2647], ["Ga", 0.75, 0.75, 0.2647], ["P", 0.125, 0.375, 0.2206], ["P", 0.375, 0.125, 0.2206], ["P", 0.125, 0.875, 0.2206], ["P", 0.375, 0.625, 0.2206], ["P", 0.625, 0.375, 0.2206], ["P", 0.875, 0.125, 0.2206], ["P", 0.625, 0.875, 0.2206], ["P", 0.875, 0.625, 0.2206], ["Ga", 0.0, 0.25, 0.1765], ["Ga", 0.25, 0.0, 0.1765], ["Ga", 0.0, 0.75, 0.1765], ["Ga", 0.25, 0.5, 0.1765], ["Ga", 0.5, 0.25, 0.1765], ["Ga", 0.75, 0.0, 0.1765], ["Ga", 0.5, 0.75, 0.1765], ["Ga", 0.75, 0.5, 0.1765], ["P", 0.125, 0.125, 0.1324], ["P", 0.375, 0.375, 0.1324], ["P", 0.125, 0.625, 0.1324], ["P", 0.375, 0.875, 0.1324], ["P", 0.625, 0.125, 0.1324], ["P", 0.875, 0.375, 0.1324], ["P", 0.625, 0.625, 0.1324], ["P", 0.875, 0.875, 0.1324], ["Ga", 0.0035, 0.9972, 0.09], ["Ga", 0.2535, 0.2435, 0.0878], ["Ga", 0.9942, 0.5033, 0.0867], ["Ga", 0.2484, 0.7506, 0.088], ["Ga", 0.4991, 0.0045, 0.0874], ["Ga", 0.7424, 0.2583, 0.0888], ["Ga", 0.4975, 0.5016, 0.0882], ["Ga", 0.7521, 0.7489, 0.087], ["P", 0.1221, 0.3676, 0.0459], ["P", 0.3803, 0.1289, 0.0383], ["P", 0.1301, 0.882, 0.0429], ["P", 0.3642, 0.6186, 0.0438], ["P", 0.6275, 0.3922, 0.0412], ["P", 0.8691, 0.1196, 0.0508], ["P", 0.6232, 0.8777, 0.0451], ["P", 0.8759, 0.6308, 0.0378], ["Ga", 0.9799, 0.2524, 0.0092], ["Ga", 0.2652, 0.9875, 0.9958], ["Ga", 0.0095, 0.7641, 0.9966], ["Ga", 0.2487, 0.4793, 0.9997], ["Ga", 0.4875, 0.2842, 0.9981], ["Ga", 0.765, 0.9909, 0.0035], ["Ga", 0.4853, 0.7564, 0.0057], ["Ga", 0.7178, 0.5507, 0.9908], ["Hf", 0.9153, 0.3929, 0.6278], ["N", 0.1158, 0.0756, 0.4748], ["O", 0.9244, 0.5256, 0.7714], ["O", 0.62, 0.2613, 0.7852], ["O", 0.6868, 0.1456, 0.8781], ["O", 0.9059, 0.2467, 0.9592], ["N", 0.0769, 0.9445, 0.771], ["O", 0.0723, 0.7199, 0.7945], ["Al", 0.9771, 0.5395, 0.7168], ["O", 0.3058, 0.8239, 0.7797], ["Hf", 0.1297, 0.5955, 0.9031], ["Hf", 0.395, 0.3509, 0.9052], ["O", 0.1777, 0.1806, 0.7566], ["Hf", 0.7612, 0.2314, 0.8256], ["O", 0.5013, 0.7173, 0.5302], ["Hf", 0.0721, 0.8371, 0.6611], ["O", 0.4318, 0.5434, 0.5864], ["O", 0.2732, 0.5539, 0.7363], ["N", 0.6832, 0.7251, 0.67], ["N", 0.4289, 0.0636, 0.7477], ["O", 0.1425, 0.5048, 0.9565], ["O", 0.6613, 0.5621, 0.7485], ["Hf", 0.2049, 0.5815, 0.6711], ["Hf", 0.2421, 0.6418, 0.7917], ["O", 0.3685, 0.8546, 0.9769], ["Al", 0.7713, 0.8294, 0.7074], ["O", 0.5469, 0.2758, 0.9408], ["O", 0.269, 0.8078, 0.5009], ["O", 0.8242, 0.7622, 0.7599], ["O", 0.0522, 0.5285, 0.6239], ["Al", 0.4473, 0.6049, 0.8682], ["O", 0.4857, 0.3134, 0.6219], ["Al", 0.1144, 0.1372, 0.6145], ["N", 0.7065, 0.8718, 0.8936], ["O", 0.5019, 0.8037, 0.727], ["O", 0.0834, 0.3182, 0.5026], ["O", 0.2738, 0.1423, 0.6323], ["O", 0.3089, 0.9249, 0.5819], ["O", 0.0909, 0.427, 0.7069], ["O", 0.891, 0.0786, 0.5328], ["Al", 0.5459, 0.5673, 0.548], ["O", 0.2695, 0.2367, 0.8901], ["O", 0.7971, 0.6656, 0.9247], ["O", 0.324, 0.5248, 0.8952], ["O", 0.3644, 0.3808, 0.9736], ["O", 0.2573, 0.3385, 0.5706], ["O", 0.8494, 0.5073, 0.683], ["O", 0.8829, 0.8896, 0.978], ["O", 0.2194, 0.6069, 0.5506], ["O", 0.1272, 0.1148, 0.5587], ["Hf", 0.0573, 0.6672, 0.5789], ["Al", 0.4706, 0.7754, 0.7823], ["O", 0.6016, 0.6749, 0.9713], ["N", 0.6872, 0.1536, 0.4698], ["O", 0.9465, 0.8654, 0.858], ["Al", 0.5104, 0.2069, 0.7468], ["O", 0.4836, 0.392, 0.85], ["O", 0.5983, 0.4822, 0.504], ["Al", 0.0006, 0.4405, 0.8141], ["O", 0.0488, 0.857, 0.5483], ["Hf", 0.8922, 0.8177, 0.9175], ["Hf", 0.001, 0.1173, 0.7837], ["Hf", 0.5435, 0.4507, 0.7932], ["O", 0.5937, 0.4666, 0.6678], ["O", 0.2687, 0.9652, 0.859], ["Hf", 0.1876, 0.9504, 0.5289], ["Hf", 0.7841, 0.1169, 0.6855], ["Al", 0.6291, 0.7223, 0.9143], ["O", 0.8439, 0.3978, 0.5701], ["O", 0.3994, 0.629, 0.6687], ["O", 0.6884, 0.9701, 0.7142], ["O", 0.924, 0.8826, 0.7015], ["Al", 0.9953, 0.7966, 0.749], ["Al", 0.326, 0.984, 0.6374], ["Hf", 0.7809, 0.5212, 0.8806], ["Al", 0.7753, 0.0313, 0.4941], ["O", 0.2172, 0.0172, 0.9383], ["O", 0.6341, 0.9432, 0.4997], ["Al", 0.525, 0.9648, 0.7153], ["O", 0.0256, 0.2565, 0.6308], ["O", 0.8682, 0.9181, 0.4647], ["Hf", 0.2176, 0.4362, 0.5197], ["Al", 0.326, 0.2939, 0.6177], ["O", 0.5903, 0.8549, 0.8071], ["Al", 0.4475, 0.4906, 0.6412], ["N", 0.055, 0.738, 0.9378], ["O", 0.8085, 0.3345, 0.8787], ["O", 0.8027, 0.0233, 0.6315], ["O", 0.3027, 0.4145, 0.6575], ["O", 0.1328, 0.5695, 0.4697], ["O", 0.4635, 0.9373, 0.6624], ["Al", 0.7832, 0.6024, 0.7854], ["Hf", 0.8945, 0.941, 0.5859], ["O", 0.2248, 0.9471, 0.6842], ["Hf", 0.7984, 0.5127, 0.5229], ["O", 0.7011, 0.0781, 0.9581], ["O", 0.9087, 0.1503, 0.7284], ["O", 0.824, 0.0579, 0.8097], ["Al", 0.6432, 0.7978, 0.5225], ["O", 0.4659, 0.7483, 0.8977], ["O", 0.5113, 0.7623, 0.611], ["N", 0.203, 0.7312, 0.6261], ["O", 0.9411, 0.2893, 0.8082], ["O", 0.7855, 0.6801, 0.8362], ["O", 0.9479, 0.6028, 0.534], ["Hf", 0.7403, 0.26, 0.9326], ["Al", 0.0322, 0.1705, 0.5171], ["Hf", 0.3561, 0.8896, 0.9099], ["O", 0.2132, 0.7196, 0.8601], ["O", 0.7345, 0.8387, 0.5704], ["O", 0.9869, 0.5172, 0.866], ["O", 0.8568, 0.4112, 0.4688], ["N", 0.0643, 0.6849, 0.706], ["O", 0.7352, 0.6971, 0.4915], ["Al", 0.6128, 0.3084, 0.6557], ["O", 0.7445, 0.4466, 0.9452], ["Al", 0.6989, 0.567, 0.6923], ["O", 0.7696, 0.2794, 0.6495], ["Hf", 0.227, 0.3679, 0.7454], ["Hf", 0.1158, 0.8769, 0.8328], ["Al", 0.6746, 0.7317, 0.6091], ["Hf", 0.2538, 0.9984, 0.7458], ["Hf", 0.3499, 0.7288, 0.5756], ["O", 0.7228, 0.4618, 0.8182], ["O", 0.419, 0.3452, 0.7529], ["O", 0.4796, 0.0094, 0.9119], ["Hf", 0.7578, 0.8679, 0.8275], ["Al", 0.4992, 0.7613, 0.6697], ["O", 0.6025, 0.1993, 0.6982], ["O", 0.6861, 0.5968, 0.5754], ["O", 0.3572, 0.4039, 0.4817], ["O", 0.045, 0.9959, 0.6257], ["Al", 0.6365, 0.0178, 0.9087], ["O", 0.6026, 0.5778, 0.8866], ["O", 0.0749, 0.0786, 0.8475], ["N", 0.4377, 0.6188, 0.808], ["O", 0.161, 0.4483, 0.8001], ["Al", 0.1967, 0.0972, 0.885], ["O", 0.9412, 0.7778, 0.617]]}, "structure_after_r2scan": {"lattice_angstrom": [[10.9, 0.0, 0.0], [0.0, 10.9, 0.0], [0.0, 0.0, 30.88]], "sites_fractional": [["Ga", 0.0029, 0.995, 0.4344], ["Ga", 0.2072, 0.1987, 0.4392], ["Ga", 0.002, 0.4854, 0.4422], ["Ga", 0.2216, 0.7132, 0.4472], ["Ga", 0.5689, 0.0397, 0.4454], ["Ga", 0.7623, 0.2764, 0.4373], ["Ga", 0.4917, 0.4696, 0.4529], ["Ga", 0.7826, 0.7754, 0.4404], ["P", 0.126, 0.362, 0.3972], ["P", 0.3842, 0.1172, 0.4051], ["P", 0.1253, 0.8574, 0.3969], ["P", 0.3825, 0.6211, 0.4056], ["P", 0.6182, 0.3828, 0.3973], ["P", 0.884, 0.1365, 0.394], ["P", 0.6327, 0.8785, 0.3975], ["P", 0.8844, 0.6261, 0.3983], ["Ga", 0.0038, 0.2523, 0.3497], ["Ga", 0.2536, 0.9942, 0.3562], ["Ga", 0.9992, 0.7477, 0.3512], ["Ga", 0.2569, 0.5004, 0.357], ["Ga", 0.4971, 0.2487, 0.3551], ["Ga", 0.7543, 0.0046, 0.3531], ["Ga", 0.499, 0.7494, 0.3565], ["Ga", 0.7495, 0.5059, 0.3546], ["P", 0.125, 0.125, 0.3089], ["P", 0.375, 0.375, 0.3089], ["P", 0.125, 0.625, 0.3089], ["P", 0.375, 0.875, 0.3089], ["P", 0.625, 0.125, 0.3089], ["P", 0.875, 0.375, 0.3089], ["P", 0.625, 0.625, 0.3089], ["P", 0.875, 0.875, 0.3089], ["Ga", 0.0, 0.0, 0.2647], ["Ga", 0.25, 0.25, 0.2647], ["Ga", 0.0, 0.5, 0.2647], ["Ga", 0.25, 0.75, 0.2647], ["Ga", 0.5, 0.0, 0.2647], ["Ga", 0.75, 0.25, 0.2647], ["Ga", 0.5, 0.5, 0.2647], ["Ga", 0.75, 0.75, 0.2647], ["P", 0.125, 0.375, 0.2206], ["P", 0.375, 0.125, 0.2206], ["P", 0.125, 0.875, 0.2206], ["P", 0.375, 0.625, 0.2206], ["P", 0.625, 0.375, 0.2206], ["P", 0.875, 0.125, 0.2206], ["P", 0.625, 0.875, 0.2206], ["P", 0.875, 0.625, 0.2206], ["Ga", 0.0, 0.25, 0.1765], ["Ga", 0.25, 0.0, 0.1765], ["Ga", 0.0, 0.75, 0.1765], ["Ga", 0.25, 0.5, 0.1765], ["Ga", 0.5, 0.25, 0.1765], ["Ga", 0.75, 0.0, 0.1765], ["Ga", 0.5, 0.75, 0.1765], ["Ga", 0.75, 0.5, 0.1765], ["P", 0.125, 0.125, 0.1324], ["P", 0.375, 0.375, 0.1324], ["P", 0.125, 0.625, 0.1324], ["P", 0.375, 0.875, 0.1324], ["P", 0.625, 0.125, 0.1324], ["P", 0.875, 0.375, 0.1324], ["P", 0.625, 0.625, 0.1324], ["P", 0.875, 0.875, 0.1324], ["Ga", 0.0026, 0.9976, 0.0899], ["Ga", 0.2519, 0.2452, 0.0877], ["Ga", 0.9925, 0.5046, 0.0867], ["Ga", 0.2478, 0.7509, 0.0877], ["Ga", 0.4978, 0.0054, 0.0873], ["Ga", 0.7418, 0.2591, 0.0883], ["Ga", 0.4966, 0.5019, 0.0877], ["Ga", 0.7513, 0.7498, 0.0867], ["P", 0.1197, 0.3691, 0.0457], ["P", 0.3783, 0.1303, 0.0381], ["P", 0.1278, 0.8815, 0.0424], ["P", 0.3619, 0.6181, 0.0429], ["P", 0.6263, 0.3928, 0.0399], ["P", 0.8686, 0.1204, 0.0501], ["P", 0.6221, 0.8788, 0.0446], ["P", 0.8746, 0.6321, 0.0368], ["Ga", 0.9782, 0.2543, 0.0083], ["Ga", 0.2616, 0.9893, 0.9955], ["Ga", 0.0076, 0.7655, 0.995], ["Ga", 0.2446, 0.4787, 0.9983], ["Ga", 0.4844, 0.2849, 0.9968], ["Ga", 0.7639, 0.9923, 0.0029], ["Ga", 0.483, 0.7577, 0.0054], ["Ga", 0.7152, 0.5532, 0.9896], ["Hf", 0.9142, 0.3929, 0.6263], ["N", 0.1156, 0.0805, 0.4725], ["O", 0.9201, 0.5263, 0.7705], ["O", 0.6171, 0.2621, 0.7845], ["O", 0.6863, 0.1459, 0.8773], ["O", 0.9042, 0.2524, 0.9582], ["N", 0.0736, 0.9461, 0.7694], ["O", 0.0702, 0.723, 0.7919], ["Al", 0.9718, 0.5392, 0.7162], ["O", 0.3043, 0.8252, 0.7763], ["Hf", 0.1267, 0.5951, 0.9015], ["Hf", 0.392, 0.3513, 0.9043], ["O", 0.1736, 0.1842, 0.7545], ["Hf", 0.7583, 0.2326, 0.8249], ["O", 0.4947, 0.7184, 0.5297], ["Hf", 0.0647, 0.8396, 0.6593], ["O", 0.4369, 0.5384, 0.585], ["O", 0.2727, 0.5567, 0.733], ["N", 0.6865, 0.7248, 0.6686], ["N", 0.4243, 0.0658, 0.7455], ["O", 0.1384, 0.5052, 0.9552], ["O", 0.6587, 0.564, 0.7473], ["Hf", 0.1938, 0.581, 0.6689], ["Hf", 0.2386, 0.6441, 0.7893], ["O", 0.3662, 0.8574, 0.9769], ["Al", 0.7683, 0.8307, 0.7068], ["O", 0.5445, 0.2778, 0.9393], ["O", 0.2593, 0.8271, 0.4891], ["O", 0.8222, 0.7627, 0.7584], ["O", 0.049, 0.5289, 0.6206], ["Al", 0.4428, 0.6072, 0.8673], ["O", 0.4831, 0.3138, 0.6218], ["Al", 0.1136, 0.1373, 0.6115], ["N", 0.7027, 0.8729, 0.8923], ["O", 0.5014, 0.8015, 0.7249], ["O", 0.0796, 0.3263, 0.5018], ["O", 0.2723, 0.1424, 0.6296], ["O", 0.3089, 0.9182, 0.5821], ["O", 0.0865, 0.4287, 0.7048], ["O", 0.8909, 0.0807, 0.53], ["Al", 0.5455, 0.5708, 0.5458], ["O", 0.2687, 0.2357, 0.888], ["O", 0.7931, 0.6678, 0.9236], ["O", 0.321, 0.5256, 0.8945], ["O", 0.3593, 0.3791, 0.9723], ["O", 0.259, 0.3443, 0.5687], ["O", 0.8467, 0.506, 0.6814], ["O", 0.8811, 0.8914, 0.9768], ["O", 0.2237, 0.6162, 0.5492], ["O", 0.1294, 0.1164, 0.5558], ["Hf", 0.0562, 0.671, 0.5754], ["Al", 0.4683, 0.7761, 0.7806], ["O", 0.5985, 0.6772, 0.9702], ["N", 0.6837, 0.1525, 0.467], ["O", 0.9418, 0.8666, 0.8566], ["Al", 0.508, 0.2088, 0.746], ["O", 0.48, 0.3934, 0.8489], ["O", 0.5971, 0.4832, 0.502], ["Al", 0.9983, 0.4423, 0.8127], ["O", 0.0507, 0.856, 0.5459], ["Hf", 0.8889, 0.8196, 0.9166], ["Hf", 0.9978, 0.1199, 0.7819], ["Hf", 0.5402, 0.4517, 0.7925], ["O", 0.5899, 0.4687, 0.6672], ["O", 0.2655, 0.9622, 0.859], ["Hf", 0.1927, 0.9484, 0.5278], ["Hf", 0.782, 0.1168, 0.6834], ["Al", 0.6252, 0.7236, 0.9134], ["O", 0.8432, 0.401, 0.5689], ["O", 0.3927, 0.6398, 0.6585], ["O", 0.6841, 0.9709, 0.7116], ["O", 0.9196, 0.886, 0.6999], ["Al", 0.9921, 0.7984, 0.7473], ["Al", 0.323, 0.9847, 0.6363], ["Hf", 0.7774, 0.5231, 0.8797], ["Al", 0.7721, 0.0318, 0.4923], ["O", 0.214, 0.0198, 0.9378], ["O", 0.63, 0.9435, 0.4973], ["Al", 0.521, 0.965, 0.7141], ["O", 0.0253, 0.2572, 0.6274], ["O", 0.8656, 0.9195, 0.4627], ["Hf", 0.2174, 0.4423, 0.518], ["Al", 0.3238, 0.2945, 0.616], ["O", 0.5888, 0.8574, 0.8041], ["Al", 0.4458, 0.4874, 0.6397], ["N", 0.0534, 0.7405, 0.9356], ["O", 0.8039, 0.3368, 0.8776], ["O", 0.8043, 0.0253, 0.6291], ["O", 0.3, 0.4156, 0.6564], ["O", 0.1345, 0.5723, 0.4671], ["O", 0.4602, 0.9361, 0.6611], ["Al", 0.7793, 0.6037, 0.7847], ["Hf", 0.8943, 0.9443, 0.5825], ["O", 0.2203, 0.949, 0.6826], ["Hf", 0.797, 0.5141, 0.5212], ["O", 0.7002, 0.0805, 0.9574], ["O", 0.9078, 0.15, 0.7258], ["O", 0.8217, 0.0602, 0.8077], ["Al", 0.6357, 0.7993, 0.5213], ["O", 0.4613, 0.7503, 0.8968], ["O", 0.5247, 0.7671, 0.6094], ["N", 0.1923, 0.7317, 0.6255], ["O", 0.938, 0.2914, 0.8068], ["O", 0.7811, 0.6829, 0.8349], ["O", 0.9499, 0.6016, 0.5299], ["Hf", 0.738, 0.2625, 0.9319], ["Al", 0.0345, 0.1749, 0.515], ["Hf", 0.3559, 0.8936, 0.9105], ["O", 0.2076, 0.7148, 0.8567], ["O", 0.7363, 0.8421, 0.5672], ["O", 0.9833, 0.5183, 0.8643], ["O", 0.853, 0.4109, 0.4671], ["N", 0.0566, 0.6849, 0.7038], ["O", 0.7299, 0.6985, 0.4902], ["Al", 0.6109, 0.3097, 0.6553], ["O", 0.7403, 0.4491, 0.9439], ["Al", 0.6977, 0.5673, 0.6915], ["O", 0.767, 0.2798, 0.6478], ["Hf", 0.2251, 0.37, 0.7431], ["Hf", 0.1111, 0.8777, 0.832], ["Al", 0.6854, 0.7336, 0.6074], ["Hf", 0.2498, 0.0001, 0.7441], ["Hf", 0.3536, 0.7178, 0.5862], ["O", 0.7192, 0.4644, 0.8172], ["O", 0.4165, 0.3474, 0.7514], ["O", 0.4784, 0.0135, 0.9115], ["Hf", 0.7543, 0.8703, 0.8265], ["Al", 0.5064, 0.7645, 0.6675], ["O", 0.6012, 0.2012, 0.6976], ["O", 0.688, 0.6003, 0.5728], ["O", 0.3537, 0.4056, 0.4792], ["O", 0.0452, 0.9957, 0.6222], ["Al", 0.6352, 0.0203, 0.9084], ["O", 0.5985, 0.5803, 0.8851], ["O", 0.0744, 0.0784, 0.8458], ["N", 0.4341, 0.6205, 0.8066], ["O", 0.1577, 0.4512, 0.7972], ["Al", 0.1944, 0.0963, 0.8841], ["O", 0.937, 0.7789, 0.6141]]}, "definitions": "The barrier for holes is the channel's valence edge less the insulator's, and that for electrons is the insulator's conduction edge less the channel's. By our own rule, the glass's valence edge passes over one filled level for every 20 anions, which in oxides usually puts it 0.2 to 0.7 eV under the highest, and with nitrogen can put it further. Its conduction edge passes over up to as many empty levels that are spread over fewer than ten atoms.", "run_times": ["r²SCAN and HSE06 on the channel's crystal in our DFT code (8 atoms): 15 s on 16 vCPUs (AMD EPYC).", "melt, quench and vibrations of the glass with PET-MAD, 6 runs (112 atoms): 1,191 to 1,265 s each on 4 vCPUs (Intel Xeon).", "r²SCAN relaxation of the glass in our DFT code, 6 runs (112 atoms): 150 to 450 s each on 16 vCPUs (AMD EPYC).", "levels of the glass in our DFT code, once with HSE06 and twice with dielectric-dependent PBE0, 6 runs (112 atoms): 351 to 1,227 s each on 16 vCPUs (AMD EPYC, Intel Xeon).", "melt and quench of the insulator on the channel with PET-MAD, 10 runs (227 atoms): 668 to 1,456 s each on 16 vCPUs (AMD EPYC, Intel Xeon).", "r²SCAN relaxation of the stack in our DFT code, 10 runs (227 atoms): 194 to 784 s each on 16 vCPUs (AMD EPYC, Intel Xeon)."]}